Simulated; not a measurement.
{"formula": "CrB", "space_group": "I4_1/amd", "property": "phonon-limited electrical resistivity", "method": {"name": "An attempt at harmonic phonons and their coupling to each spin's electrons by linear response in PBEsol, without spin–orbit coupling", "program": "dft", "known_error": "It leaves out magnons and disorder of the spins, and in our tests it gave 0.24 to 0.79 times the measured resistivities of seven magnets that are ordered at 300 K, and Fe's current a polarisation of 21%, against 77% measured in a film (arXiv:2412.20531)."}, "notes": ["It's in PBEsol since the DFT code's linear response in r²SCAN doesn't take magnets."], "caution": "The crystal's structure or ground state is in some doubt; see the notes after the results.", "structure": {"origin_choice": 2, "cell": {"a": 2.907, "c": 15.594}, "sites": [["Cr", "8e", 0, 0.25, 0.0724], ["B", "8e", 0, 0.25, 0.2174]], "relaxed_in": "r²SCAN", "starting_structure": "a calculated one from the Materials Project"}, "values": {"resistivity_300K_microohm_cm": null}, "ground_state": {"method": "r²SCAN", "program": "dft", "energy_above_hull_meV_per_atom": 0, "magnetic_order": "antiferromagnetic", "kind_of_order_is_decided_in_this_method": false}, "notes_on_the_results": {"notes": ["No value is given. PBEsol loses its moments, so the response would be of another state than the ground state's. Either state may be the real one.", "The remaining notes are on the crystal's structure and ground state.", "The magnetic order is undecided, since the lowest states are too close to rank with confidence. DFT often gives a metal weak moments that the real one lacks, so this one's may not be real."]}, "run_times": {"this_property": ["PBEsol single point, 2 runs (16 atoms): 9 s (72 k-points, spin-polarised) and 20 s (672 k-points) on 4 vCPUs (AMD EPYC).", "PBEsol single point (16 atoms, 672 k-points, spin-polarised): 15 s on 16 vCPUs (AMD EPYC).", "PBEsol relaxation (16 atoms, 270 k-points, 8 steps): 15 s on 16 vCPUs (AMD EPYC).", "Together these used 9.9 vCPU-minutes."]}}